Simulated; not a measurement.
{"formula": "BaCuSi4O10", "space_group": "P4/ncc", "property": "surface energy and band edges", "of": {"face": "(0 0 1)", "termination": "half a plane of Ba, with CuO4 at 1.50 Å beneath it as cut"}, "method": {"name": "r²SCAN on a slab, with HSE06 for the band edges that are marked so", "program": "dft", "known_error": "Magnets with a gap are untested, and on ten faces of other crystals ionisation energies were on average 0.8 eV too low in r²SCAN and 0.4 eV off in HSE06, and up to 1.7 and 1.1 too low."}, "notes": ["The slab was started in the crystal's magnetic order, and no other was tried at the face.", "The band edges are the crystal's own, and leave out the face's states in the gap.", "The moments are sizes, for each element's outermost atoms, however deep those lie. Each is within a sphere whose radius is about 0.4 of its atom's shortest bond, so a change in that bond at the face changes the value by that alone.", "The cut leaves half of one plane on each side, and a face that ends in a whole plane can have very different values.", "The cut breaks 14.4 Ba–O (2.73 to 2.91 Å) bonds per nm², for the two new faces together.", "The slab's atoms weren't shaken in DFT, so any distortion that orders the orbitals at the face may have been missed. In our tests with a U on six faces whose ions have a choice of orbitals, shaking lowered two surface energies, by 12 and 23%.", "The slab is bare and stoichiometric. A learned potential (PET-OMat) chose its cut and starting positions, from which r²SCAN relaxed it, with its middle held. A reconstruction may have been missed.", "The remaining notes are on the crystal's structure and ground state.", "r²SCAN can choose the wrong magnetic order, or give one to a crystal that really has none."], "caution": "The crystal's structure or ground state is in some doubt; see the notes after the results.", "values": {"surface_energy_J_per_m2": 0.63, "ionisation_energy_eV": 3.84, "electron_affinity_eV": 1.69, "ionisation_energy_hse06_eV": 5.06, "electron_affinity_hse06_eV": 0.38, "gap_at_face_eV": 1.85, "filled_surface_states_above_valence_top_eV": 0.12, "empty_surface_states_below_conduction_bottom_eV": 0.19, "tensile_surface_stress_averaged_over_directions_N_per_m": -0.6, "outer_atoms_move_out_from_slab_middle_A": {"Ba": -0.57}, "moment_within_spheres_of_topmost_atoms_μB": {"Cu": 0.71}, "their_moment_within_spheres_in_the_crystal_μB": {"Cu": 0.71}}, "structure": {"origin_choice": 2, "cell": {"a": 7.452, "c": 16.291}, "sites": [["Ba", "4b", 0.75, 0.25, 0], ["Cu", "4c", 0.25, 0.25, 0.0954], ["Si", "16g", 0.016, 0.0629, 0.3455], ["O", "8f", 0.527, 0.473, 0.25], ["O", "16g", 0.0006, 0.2218, 0.8637], ["O", "16g", 0.0283, 0.1178, 0.0911]], "relaxed_in": "r²SCAN", "starting_structure": "a measured one from the Crystallography Open Database", "slab": {"atoms": 128, "thickness_A": 32.6, "surface_cell": {"a": 7.45, "b": 7.45, "gamma": 90.0}}}, "ground_state": {"method": "r²SCAN", "program": "dft", "energy_above_hull_meV_per_atom": 4, "magnetic_order": "ferromagnetic", "kind_of_order_is_decided_in_this_method": false}, "notes_on_the_results": {"notes": ["The remaining notes are on the crystal's structure and ground state.", "The magnetic order is undecided, since the lowest states are too close to rank with confidence.", "Without a U, the gap in r²SCAN of a compound with moments on an open d shell can be several times too narrow."]}, "run_times": {"this_property": ["The learned potential PET-OMat, first guess at the structure, which DFT may not use (64 atoms): 19 s on 4 vCPUs (AMD EPYC).", "The learned potential PET-OMat, screening and relaxations of candidate slabs, 6 runs: from 10 s (at most 96 atoms) to 55 min (at most 200 atoms, 9 faces) on 16 vCPUs (AMD EPYC), summing to 83 min.", "r²SCAN relaxation in a fixed cell, 6 runs (spin-polarised, cell with vacuum): from 77 s (64 atoms, 9 k-points, 6 steps) to 10 min (128 atoms, 10 k-points, 6 steps) on 16 vCPUs (AMD EPYC), summing to 31 min.", "r²SCAN single point, 8 runs (spin-polarised): from 18 s (64 atoms, 18 k-points) to 14 min (128 atoms, 24 k-points, cell with vacuum) on 16 vCPUs (AMD EPYC), summing to 35 min.", "r²SCAN single point with band energies, 2 runs (spin-polarised): 19 s (64 atoms, 8 k-points, bands at 1 k-point) and 3.5 min (128 atoms, 9 k-points, bands at 20 k-points, cell with vacuum) on 16 vCPUs (AMD EPYC).", "HSE06 single point with band energies (64 atoms, 8 k-points, bands at 1 k-point, spin-polarised): 55 s on 32 vCPUs (AMD EPYC).", "HSE06 single point (64 atoms, 4 k-points, spin-polarised, cell with vacuum): 2.5 min on 16 vCPUs (AMD EPYC).", "Together these used 42 vCPU-hours.", "These runs were for 3 cuts of its faces together."]}}